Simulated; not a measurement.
{"formula": "Co(NH3)6(SeCN)Cl2", "space_group": "C2/m", "property": "orbital make-up of the electronic states", "method": {"name": "r²SCAN+rVV10, with Löwdin's projections of the states", "program": "our DFT code", "known_error": "In our tests on 61 crystals, our DFT code and VASP agreed within 0.05 eV on a centre and 1 point on a share nine times in ten, but another choice of orbitals often changes a share by 10 to 60% of itself, and typically moves a centre by 0.1 eV, or by 0.3 for an early metal's d and 0.7 for a metal's p."}, "notes": ["Our DFT code projects the states on free atoms' orbitals, made orthogonal by Löwdin's method, and our own script averages over energy, so counts and shares are approximate.", "A shell's centre is the mean energy of the middle 80% of its filled states, over all its element's atoms, and its marks are the means around their 10% and 90% points. Its count includes its share of the bonds, so a formally empty shell has one too.", "What a shell has below the lowest energy that is counted, as in the 2s bands of N, O and F, is left out, so its count can be short.", "Energies are from the valence-band top, and states are counted down to −12 eV. A shell may have gaps between its marks, so its centre is a mean and needn't be a level. Weight in a distant band can pull a mark far out, and the centre too.", "The shares of the highest filled and the lowest empty state are means over any states that are degenerate with them. Those within 0.3 eV can differ, since a flatter band nearby can outweigh that state.", "The rest of the states lies in shells that aren't named, such as most elements' outer s, or in no orbital, as between the atoms. Most metals' empty p shells aren't projected on, so their neighbours' counts and shares take in part of that weight.", "These states are calculated without spin–orbit coupling, which would split Se 4p.", "The remaining notes are on the crystal's structure and ground state.", "In a crystal of molecules, the gap in r²SCAN+rVV10 was typically 35 to 45% narrower than by G₀W₀ in our tests.", "r²SCAN puts the magnetic metals Cr, Fe and Co too low in energy beside many of their compounds, so this crystal's energy above the hull may be too high."], "structure": {"cell": {"a": 12.822, "b": 7.066, "c": 13.85, "beta": 115.55}, "sites": [["Co", "2a", 0, 0, 0], ["Co", "2d", 0, 0.5, 0.5], ["C", "4i", 0.2291, 0, 0.8058], ["N", "4i", 0.0748, 0, 0.1565], ["N", "4i", 0.1418, 0, 0.8133], ["N", "4i", 0.3979, 0, 0.5707], ["N", "8j", 0.0919, 0.3, 0.5982], ["N", "8j", 0.108, 0.1928, 0.9976], ["H", "4i", 0.0142, 0, 0.1865], ["H", "4i", 0.3115, 0, 0.518], ["H", "8j", 0.0908, 0.3843, 0.3818], ["H", "8j", 0.039, 0.1907, 0.598], ["H", "8j", 0.0962, 0.3183, 0.0282], ["H", "8j", 0.1046, 0.22, 0.9238], ["H", "8j", 0.1317, 0.3454, 0.6761], ["H", "8j", 0.1252, 0.1165, 0.1878], ["H", "8j", 0.1523, 0.2419, 0.5776], ["H", "8j", 0.1911, 0.152, 0.0463], ["Se", "4i", 0.3659, 0, 0.7981], ["Cl", "4i", 0.1239, 0, 0.4206], ["Cl", "4i", 0.3522, 0, 0.1704]], "relaxed_in": "r²SCAN+rVV10", "starting_structure": "a measured one from the Crystallography Open Database"}, "values": {"filled_shells": {"Co 3d": {"electrons_per_atom": 7.4, "centre_eV": -1.27, "lower_mark_eV": -4.5, "upper_mark_eV": -0.5}, "C 2p": {"electrons_per_atom": 2.2, "centre_eV": -3.5, "lower_mark_eV": -4.9, "upper_mark_eV": -3.0}, "N 2p": {"electrons_per_atom": 4.2, "centre_eV": -5.74, "lower_mark_eV": -8.0, "upper_mark_eV": -2.7}, "H 1s": {"electrons_per_atom": 0.5, "centre_eV": -7.13, "lower_mark_eV": -8.1, "upper_mark_eV": -4.8}, "Se 4p": {"electrons_per_atom": 4.4, "centre_eV": -1.29, "lower_mark_eV": -5.6, "upper_mark_eV": -0.1}, "Cl 3p": {"electrons_per_atom": 5.7, "centre_eV": -1.32, "lower_mark_eV": -1.7, "upper_mark_eV": -1.0}}, "shares_within_0.3_eV_of_the_valence_band_top_percent": {"Se 4p": 67, "N 2p": 20, "Co 3d": 7, "Cl 3p": 4, "H 1s": 1, "the rest": 1}, "shares_within_0.3_eV_of_the_conduction_band_bottom_percent": {"Co 3d": 60, "N 2p": 27, "H 1s": 1, "the rest": 10}, "shares_of_the_highest_filled_state_percent": {"Se 4p": 63, "N 2p": 21, "Co 3d": 10, "Cl 3p": 5, "the rest": 1}, "shares_of_the_lowest_empty_state_percent": {"Co 3d": 60, "N 2p": 26, "H 1s": 2, "Cl 3p": 1, "the rest": 11}}, "ground_state": {"method": "r²SCAN+rVV10", "program": "our DFT code", "energy_above_hull_meV_per_atom": 3, "magnetic_order": "none"}, "run_times": {"this_property": ["Our DFT code, r²SCAN+rVV10 single point with density of states (60 atoms, 5×5×5 k-mesh, 10×10×10 k-mesh for the density of states): 2.2 min on 16 vCPUs (AMD EPYC)."]}}